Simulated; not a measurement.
{"formula": "Ti3Cu2Ga4", "space_group": "C2/m", "property": "relaxed structure and formation energy", "method": {"name": "r²SCAN", "program": "dft", "known_error": "On alloys and other crystals with few anions or none in our tests, it missed measured formation enthalpies by 0.05 eV per atom and volumes by 1.5% on average. Its competing phases and elements may have used any of our builds. Put on one zero, their energies agreed within 0.13 meV per atom in nine of ten, but about one magnetic run in fifty ended in another state."}, "notes": ["A learned potential took the relaxation's first steps, and DFT finished it. No distortion of lower symmetry was looked for, except any that an order of spins or orbitals brings, so the crystal may be unstable against one.", "The hull is built from a list of measured and predicted phases of these elements, in the same method. Most of those were relaxed by a learned potential and then loosely by DFT, which in a few left the potential's cell as it was.", "In our tests the cohesive energies of 22 transition metals missed by 0.4 eV per atom on average, and a compound carries its elements' errors in proportion.", "The states at the Fermi level are averaged over about 0.1 eV.", "A label such as Ti1 counts that element's sites, in the structure's order.", "The formation energy is relative to ω-Ti (lower in r²SCAN than its usual form), fcc Cu and α-Ga.", "Our list of phases has no other structure of this formula, so none was compared."], "values": {"formation_energy_eV_per_atom": -0.414, "energy_above_hull_meV_per_atom": 7, "cohesive_energy_eV_per_atom": 4.1, "band_gap_eV": 0.0, "states_at_fermi_level_per_eV_per_atom": 0.46, "unenhanced_sommerfeld_coefficient_mJ_per_K2_per_mol_of_atoms": 1.07, "density_g_per_cm3": 6.92, "volume_Å3_per_atom": 14.65, "magnetic_order": "none", "dimensions_of_bonding": 3, "is_polar": false, "nearest_neighbours_Å": {"Cu–Ga": 2.36, "Ti–Ga": 2.75, "Ti–Cu": 2.77}, "neighbours": {"Ti1": "8 Ga (4 at 2.75, 2 at 2.83 and 2 at 2.91 Å), 4 Cu at 2.83 Å and 2 Ti at 2.93 Å", "Ti2": "4 Cu (1 at 2.77, 1 at 2.82 and 2 at 2.84 Å), 8 Ga at 2.78 to 2.86 Å and 2 Ti at 2.90 and 2.93 Å", "Cu": "5 Ga (3 at 2.36 to 2.38 and 2 at 2.81 to 2.85 Å) and 6 Ti at 2.77 to 2.84 Å", "Ga1": "3 Cu (2 at 2.38 and 1 at 2.81 Å), 1 Ga at 2.50 Å and 6 Ti at 2.78 to 2.86 Å", "Ga2": "2 Cu at 2.36 and 2.85 Å, 2 Ga at 2.48 Å and 6 Ti at 2.75 to 2.91 Å"}, "shortest_distances_of_other_pairs_Å": {"Cu–Cu": 3.75}, "lowest_mixture_of_other_formulas": [{"formula": "TiCuGa2", "space_group": "P4/mmm", "share_of_atoms": 0.444, "formation_energy_eV_per_atom": -0.4, "structure_is_from": "OQMD"}, {"formula": "TiCuGa", "space_group": "P6_3/mmc", "share_of_atoms": 0.333, "formation_energy_eV_per_atom": -0.379, "structure_is_by_analogy": true}, {"formula": "TiGa", "space_group": "P4/mmm", "share_of_atoms": 0.222, "formation_energy_eV_per_atom": -0.527, "structure_is_from": "the Materials Project"}], "energy_above_that_mixture_meV_per_atom": 7}, "structure": {"cell": {"a": 9.299, "b": 4.17, "c": 7.785, "beta": 119.12}, "sites": [["Ti", "2a", 0, 0, 0], ["Ti", "4i", 0.3366, 0, 0.3305], ["Cu", "4i", 0.3885, 0, 0.7194], ["Ga", "4i", 0.0685, 0, 0.396], ["Ga", "4i", 0.2897, 0, 0.9478]], "relaxed_in": "r²SCAN", "before_relaxation": {"source": "a calculated one from the Alexandria database", "space_group": "C2/m", "cell": {"a": 9.379, "b": 4.218, "c": 7.868, "beta": 119.47}, "sites": [["Ti", "2a", 0, 0, 0], ["Ti", "4i", 0.3367, 0, 0.3303], ["Cu", "4i", 0.389, 0, 0.7197], ["Ga", "4i", 0.0686, 0, 0.3959], ["Ga", "4i", 0.29, 0, 0.9478]]}}, "notes_on_the_results": {"notes": ["The relaxed crystal is itself among the listed phases, one from Alexandria.", "No lower state came from starting with parallel or opposed spins."]}, "run_times": {"relaxation_and_ground_state": ["The learned potential PET-MAD, first guess at the structure, which DFT may not use (9 atoms): 12 s on 4 vCPUs (AMD EPYC).", "r²SCAN single point, 8 runs (9 atoms): from 13 s (240 k-points, light settings) to 38 s (240 k-points, spin-polarised, light settings) on 4 vCPUs (AMD EPYC), summing to 3.1 min.", "r²SCAN single point, 5 runs: from 11 s (9 atoms, 720 k-points) to 25 s (18 atoms, 120 k-points, spin-polarised, light settings) on 16 vCPUs (AMD EPYC), summing to 82 s.", "r²SCAN relaxation (9 atoms, 288 k-points, 4 steps): 11 s on 16 vCPUs (AMD EPYC).", "r²SCAN single point with band energies (9 atoms, 375 k-points, bands at 477 k-points): 16 s on 16 vCPUs (AMD EPYC).", "Together these used 42 vCPU-minutes."]}}